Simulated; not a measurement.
{"formula": "Mg5PdZn2", "space_group": "I4/mcm", "property": "optical response and colour of a metal", "method": {"name": "r²SCAN", "program": "dft", "known_error": "In our tests on 21 metals, its reflectance near 633 nm missed the measured one by 4 percentage points in the median, but by 19 to 28 in copper, TiN and AuAl₂, and in an earlier test by 38 in VN."}, "notes": ["The spectrum is that of independent particles, without local fields or spin–orbit coupling. The free electrons' damping isn't calculated, but taken as 0.1 eV. The transitions between bands are smeared by 0.1 eV, and their lifetimes, which would smooth peaks and dips, are left out.", "A reflectance is a flat surface's at normal incidence, and the colour is that of its mirror reflection in daylight. They and ε are means over polarisations. The film is free-standing and has that mean ε, and the sunlight is AM1.5G. The sphere is far smaller than the wavelength, and a value for a range is a mean over photon energy.", "The lowest plasmon is taken as the first energy at which ε₁ rises through zero with an ε₂ under 2, or under 5 if that zero is sharp. The strongest peak of energy loss can lie far higher. Over 8 eV ε₁ often grazes zero, so the plasmon can be many eV wide, and another zero could have counted. Its energy hasn't been tested against measurement."], "structure": {"cell": {"a": 6.949, "c": 12.323}, "sites": [["Mg", "4c", 0, 0, 0], ["Mg", "16l", 0.17, 0.67, 0.1529], ["Pd", "4a", 0, 0, 0.25], ["Zn", "8h", 0.3746, 0.8746, 0]], "relaxed_in": "r²SCAN", "starting_structure": "a calculated one from the Alexandria database"}, "values": {"unscreened_plasma_energy_of_free_electrons_eV": 5.55, "polarisation_of_plasmon_and_onset": "none, as they are those of the mean ε", "lowest_plasmon_eV": 11.33, "interband_onset_eV": null, "reflectance_percent": {"450 nm": 79, "550 nm": 84, "633 nm": 86, "650 nm": 86}, "permittivity_at_633_nm": {"ε1": -29, "ε2": 13}, "interband_ε2": {"0.5 eV": 155, "0.75 eV": 87, "1 eV": 59, "1.25 eV": 60, "1.5 eV": 31, "2 eV": 12, "3 eV": 5.8, "5 eV": 2.0}, "plasmonic_quality_−ε1/ε2_at_633_nm": 2.1, "colour_CIELAB": {"L*": 94, "a*": 0, "b*": 4, "C*": 4}, "sunlight_absorbed_by_an_opaque_piece_percent": 17, "daylight_through_a_10_nm_film_percent": 24, "width_of_hyperbolic_range_eV": 0.0, "absorption_of_a_small_sphere_in_water_um2_per_um3": {"400 to 700 nm": 10, "700 to 1350 nm": 1.7}, "mean_interband_ε2_from_800_to_2500_nm": 72}, "ground_state": {"method": "r²SCAN", "program": "dft", "energy_above_hull_meV_per_atom": 67, "magnetic_order": "none"}, "notes_on_the_results": {"notes": ["The free electrons' plasma energy is 5.55 eV (5.5 across c and 5.6 along c). With the transitions between bands, the lowest plasmon lies at 11.33 eV, where the mean ε₁ rises through zero and ε₂, with the free electrons' part, is 0.58.", "The mean ε₂ of the transitions between bands is already over 1 at 0.3 eV, the lowest energy that is looked at, so no onset is given. A clear window, in which it stays under 1 just above the plasmon, is looked for only where the plasmon lies under 5 eV.", "At 633 nm, depending on the polarisation, it reflects 87% across c and 84% along c, a contrast of 4 points by the unrounded values.", "The absorption of a small sphere of it in water has no strong, clear peak between 0.5 and 5 eV, but rises to 260 μm² per μm³ by 5 eV. The sphere's plasmon needs ε₁ near −3.5 and a small ε₂."]}, "run_times": {"this_property": ["r²SCAN single point with independent-particle optics (16 atoms, 200 k-points, 100-point k-mesh for the optics, 191 bands, k·p interpolation between the k-points): 2.0 min on 4 vCPUs (AMD EPYC)."]}}